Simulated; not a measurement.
{"series": "Capture at the (+2/+1) level of interstitial Ge, in several hosts", "what_changes": "the host", "about": "These values are gathered from the members' own records, and the series may have further members that aren't given here. A pair of members is compared in the methods that have both. The methods disagree on it if two put it in opposite orders, each by more than any stated margin, and it's otherwise too close to tell if one is within that margin. Signs are counted likewise. A percentage is null where the mean size is within the margin. Agreement between methods doesn't show that they're right.", "quantities": [{"quantity": "the level above the valence band, in eV", "methods_and_checks": ["DFT, in supercells of 120 to 224 sites, with the screened hybrid HSE06, r²SCAN with 1/ε∞ of exact exchange (DD-r²SCAN), the middle-range hybrid HISS and plain r²SCAN. Each has its own band edges and its own curves, along the line between the two charges' minima. A small v is a vacancy. HSE06's levels passed their lab check, missing 55 measured ones, mostly in Si, Ge and GaN, by 0.13 eV on average (10% of the gap), while HISS's and r²SCAN's failed it. HSE06's differences within a host missed by 0.14 eV, nearly their own mean size, its only three in oxides were about 0.4 eV too shallow, and no gate oxide or silicon nitride was checked."], "members": [{"member": "Ge_i in germanium", "note": "+1 is never the stable charge. Its own record has further notes. It's outside the gap in r²SCAN.", "HSE06": 0.73, "DD-r²SCAN": 0.62, "HISS": 0.82, "r²SCAN": 0.51}, {"member": "Ge_i in SiGe, ordered as zinc blende (the real alloy is random)", "note": "+1 is never the stable charge.", "HSE06": 0.81, "DD-r²SCAN": 0.73, "HISS": 0.99, "r²SCAN": 0.54}, {"member": "Ge_i in silicon", "note": "+1 is never the stable charge.", "HSE06": 0.81, "DD-r²SCAN": 0.75, "HISS": 1.0, "r²SCAN": 0.53}], "agreement": {"margin": 0.03, "all methods": {"on_each_member's_sign": {"agree": 3, "disagree": 0}, "on_each_pair's_order": {"agree": 0, "disagree": 0, "too_close_to_tell": 3}}, "DD-r²SCAN against HSE06": {"on_each_member's_sign": {"agree": 3, "disagree": 0}, "on_each_pair's_order": {"agree": 2, "disagree": 0, "too_close_to_tell": 1}, "mean_difference": -0.0833, "mean_absolute_difference_as_percent_of_the_mean_size": 10.6, "mean_absolute_difference_in_changes_between_members_as_percent_of_their_mean_size": 62.5}, "HISS against HSE06": {"on_each_member's_sign": {"agree": 3, "disagree": 0}, "on_each_pair's_order": {"agree": 2, "disagree": 0, "too_close_to_tell": 1}, "mean_difference": 0.153, "mean_absolute_difference_as_percent_of_the_mean_size": 19.6, "mean_absolute_difference_in_changes_between_members_as_percent_of_their_mean_size": 125.0}, "r²SCAN against HSE06": {"on_each_member's_sign": {"agree": 3, "disagree": 0}, "on_each_pair's_order": {"agree": 0, "disagree": 0, "too_close_to_tell": 3}, "mean_difference": -0.257, "mean_absolute_difference_as_percent_of_the_mean_size": 32.8, "mean_absolute_difference_in_changes_between_members_as_percent_of_their_mean_size": 75.0}}}, {"quantity": "the mean of the two charges' relaxation energies, in eV", "methods_and_checks": ["DFT, in supercells of 120 to 224 sites, with the screened hybrid HSE06, r²SCAN with 1/ε∞ of exact exchange (DD-r²SCAN), the middle-range hybrid HISS and plain r²SCAN. Each has its own band edges and its own curves, along the line between the two charges' minima. A small v is a vacancy. These missed their lab check: 20 in HSE06, mostly in GaN, were too large by 0.17 eV on average (53% of their mean), as an offset and not a factor, though changes within a host were good to 28%."], "members": [{"member": "Ge_i in germanium", "note": "+1 is never the stable charge. Its own record has further notes. HSE06's, DD-r²SCAN's, HISS's and r²SCAN's rest on an extended curve."}, {"member": "Ge_i in SiGe, ordered as zinc blende (the real alloy is random)", "note": "+1 is never the stable charge.", "HSE06": 0.09, "DD-r²SCAN": 0.09, "HISS": 0.11, "r²SCAN": 0.05}, {"member": "Ge_i in silicon", "note": "+1 is never the stable charge. HSE06's, DD-r²SCAN's and r²SCAN's rest on an extended curve.", "HSE06": 0.17, "DD-r²SCAN": 0.21, "HISS": 0.24}]}, {"quantity": "the classical barrier to capturing an electron, in eV, where the level is in the gap and the curves give one under 2.5", "methods_and_checks": ["DFT, in supercells of 120 to 224 sites, with the screened hybrid HSE06, r²SCAN with 1/ε∞ of exact exchange (DD-r²SCAN), the middle-range hybrid HISS and plain r²SCAN. Each has its own band edges and its own curves, along the line between the two charges' minima. A small v is a vacancy. These missed their lab check: half of 16 in HSE06 were 0.12 to 2.3 eV where the measured activation energy is under 0.09, so a high one doesn't show that the real capture is slow."], "members": [{"member": "Ge_i in germanium", "note": "+1 is never the stable charge. Its own record has further notes. HSE06's, DD-r²SCAN's and HISS's rest on an extended curve."}, {"member": "Ge_i in SiGe, ordered as zinc blende (the real alloy is random)", "note": "+1 is never the stable charge. HSE06's, DD-r²SCAN's and HISS's rest on an extended curve."}, {"member": "Ge_i in silicon", "note": "+1 is never the stable charge. HSE06's, HISS's and r²SCAN's rest on an extended curve.", "r²SCAN": 0.07}]}, {"quantity": "the classical barrier to capturing a hole, in eV, where the level is in the gap and the curves give one under 2.5", "methods_and_checks": ["DFT, in supercells of 120 to 224 sites, with the screened hybrid HSE06, r²SCAN with 1/ε∞ of exact exchange (DD-r²SCAN), the middle-range hybrid HISS and plain r²SCAN. Each has its own band edges and its own curves, along the line between the two charges' minima. A small v is a vacancy. These missed their lab check: half of 16 in HSE06 were 0.12 to 2.3 eV where the measured activation energy is under 0.09, so a high one doesn't show that the real capture is slow."], "members": [{"member": "Ge_i in germanium", "note": "+1 is never the stable charge. Its own record has further notes.", "HSE06": 0.06, "DD-r²SCAN": 0.07, "HISS": 0.03}, {"member": "Ge_i in SiGe, ordered as zinc blende (the real alloy is random)", "note": "+1 is never the stable charge. HSE06's and r²SCAN's rest on an extended curve."}, {"member": "Ge_i in silicon", "note": "+1 is never the stable charge.", "r²SCAN": 0.08}]}]}